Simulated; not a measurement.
{"formula": "KMgZnCl5", "space_group": "C2/c", "property": "orbital make-up of the electronic states", "method": {"name": "r²SCAN+rVV10, with Löwdin's projections of the states", "program": "our DFT code", "known_error": "In our tests on 61 crystals, our DFT code and VASP agreed within 0.05 eV on a centre and 1 point on a share nine times in ten, but another choice of orbitals often changes a share by 10 to 60% of itself, and typically moves a centre by 0.1 eV, or by 0.3 for an early metal's d and 0.7 for a metal's p."}, "notes": ["Our DFT code projects the states on free atoms' orbitals, made orthogonal by Löwdin's method, and our own script averages over energy, so counts and shares are approximate.", "A shell's centre is the mean energy of the middle 80% of its filled states, over all its element's atoms, and its marks are the means around their 10% and 90% points. Its count includes its share of the bonds, so a formally empty shell has one too.", "In our tests against measurement (in arXiv:1505.05245 and arXiv:2007.11150), r²SCAN put the d states of Zn and Cd 1.6 to 3.2 eV too high.", "Energies are from the valence-band top, and states are counted down to −17 eV. A shell may have gaps between its marks, so its centre is a mean and needn't be a level. Weight in a distant band can pull a mark far out, and the centre too.", "The shares of the highest filled and the lowest empty state are means over any states that are degenerate with them. Those within 0.3 eV can differ, since a flatter band nearby can outweigh that state.", "The remaining notes are on the crystal's structure and ground state.", "The gap of a halide in r²SCAN+rVV10 is typically 25 to 35% too narrow, by our tests."], "caution": "Some of these results are doubtful; see the notes after them.", "values": {"filled_shells": {"K 3p": {"electrons_per_atom": 6.0, "centre_eV": -11.0, "lower_mark_eV": -11.1, "upper_mark_eV": -11.0}, "Zn 3d": {"electrons_per_atom": 10.0, "centre_eV": -4.83, "lower_mark_eV": -5.0, "upper_mark_eV": -3.4}, "Cl 3p": {"electrons_per_atom": 5.7, "centre_eV": -1.3, "lower_mark_eV": -3.3, "upper_mark_eV": -0.3}}, "shares_within_0.3_eV_of_the_valence_band_top_percent": {"Cl 3p": 97, "Zn 3d": 2, "the rest": 1}, "shares_within_0.3_eV_of_the_conduction_band_bottom_percent": {"Cl 3p": 10, "the rest": 90}, "shares_of_the_highest_filled_state_percent": {"Cl 3p": 97, "Zn 3d": 3, "the rest": 1}, "shares_of_the_lowest_empty_state_percent": {"Cl 3p": 8, "the rest": 92}}, "structure": {"cell": {"a": 8.453, "b": 11.282, "c": 9.009, "beta": 111.94}, "sites": [["K", "4e", 0, 0.3447, 0.25], ["Mg", "4a", 0, 0, 0], ["Zn", "4e", 0, 0.6867, 0.25], ["Cl", "4e", 0, 0.073, 0.25], ["Cl", "8f", 0.1161, 0.2028, 0.6082], ["Cl", "8f", 0.1895, 0.4297, 0.9417]], "relaxed_in": "r²SCAN+rVV10", "starting_structure": "a calculated one from the Alexandria database"}, "ground_state": {"method": "r²SCAN+rVV10", "program": "our DFT code", "energy_above_hull_meV_per_atom": 9, "magnetic_order": "none"}, "notes_on_the_results": {"notes": ["The highest energy at which K 3p holds most of the states is −10.96 eV, and the next band begins 5.90 eV above that.", "The rest of the states lies in shells that aren't named, such as most elements' outer s, or in no orbital, as between the atoms. At the conduction-band bottom it is so large that the named shells are a poor description. Most metals' empty p shells aren't projected on, so their neighbours' counts and shares take in part of that weight."]}, "run_times": {"this_property": ["Our DFT code, r²SCAN+rVV10 single point with density of states (16 atoms, 48 k-points, 567-point k-mesh for the density of states): 55 s on 16 vCPUs (Intel Xeon)."]}}